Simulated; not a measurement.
{"material": "Pd₃P on AlN(000-1)", "family": "contacts to nitride semiconductors", "design": {"semiconductor": "AlN", "face": "(000-1)", "contact": "Pd3P"}, "name": "Pd₃P on AlN(000-1)", "semiconductor": "AlN", "semiconductor_face": "(000-1)", "contact": "Pd3P", "contact_structure": "relaxed from COD 1539070", "contact_space_group": "Pnma", "spin": "none, so any magnetic order is left out", "terminating_element": null, "segregated_element": null, "method": "Periodic cells of alternating semiconductor and contact, each with two interfaces and its own orientation of the contact, which takes the strain. The learned potential PET-MAD chose each cell's endings and arrangement. Our DFT code then relaxed all but the semiconductor's middle in r²SCAN (PAW, 480 eV). A barrier joins r²SCAN's Fermi level to the bulk's HSE06 band edges through the electrostatic potential in that middle, with spin–orbit coupling in the valence edge. It is the named face's, and the interface energy is the mean of that face's and the opposite one's. The interface energy is against the bulk semiconductor and the strained contact, whose strain energy is the learned potential's, at the chemical potentials given, which are in the middle of any range that is left free, and against the pure element for any added atoms. That with no reservoir has each cell at the potentials that favour it least, of those that the two crystals allow. A relaxation has settled once its forces are under 0.12 eV/Å and the next step promises under 0.03 eV, or once they are under 0.35 eV/Å and two steps have gained under 0.03 eV.", "check_against_measurements": {"summary": "This method failed its comparison with measurements on such contacts. Against published electron barriers of 13 contacts on GaN and AlN, it was 1.16 eV off (root mean square), though studies of n-type and p-type layers differ by more than that among themselves. Within one study, the difference between two contacts was 1.00 eV off, which is worse than the 0.42 eV of predicting none. AlGaN₂, BN, most compounds and interface energies are unchecked. That comparison came before the search was made to favour stoichiometric faces, and a rerun of most of its cases was still worse than predicting none. The calculated gaps of GaN and AlN are 3.15 and 5.61 eV, against a measured 3.43 (Liu et al., MRS Proceedings) and 6.02 (Physical Review B 82, 075208, 2010). So these values are this method's, and aren't known to be a real contact's.", "properties": {}}, "notes": ["on this polar face the barrier is rough, as the potential's slope in the semiconductor's middle is followed in a straight line to the face", "every interface is clean and at 0 K; the search lets the outer 3 to 4 Å of each crystal mix, which for a reactive metal can take up most or all of the contact, as that may be only 11 Å thick", "the search is short and can miss the lowest arrangement, and the barriers have no image lowering or band bending", "the k-mesh is shifted to leave out the zone's centre, so states at a band's very edge aren't sampled; a negative barrier means that the Fermi level lies in the band, and its size is rough", "VASP supplied the band edges' small steps from the k-mesh to the true extrema, and the spin–orbit shift", "in choosing the cells, any more or less N than a stoichiometric face has was priced at whichever end of the semiconductor's range of chemical potentials favours it least", "the search could add or remove outer atoms, so the element that meets the contact needn't be the one that usually ends this face"], "electron_barrier_eV": 3.27, "hole_barrier_eV": 2.34, "hse06_band_gap_eV": 5.61, "interface_energy_J_per_m2": 1.99, "interface_energy_with_no_reservoir_J_per_m2": 2.1, "values_are": "means over the cells", "cells_without_a_result": 0, "barrier_standard_error_eV": 0.53, "barrier_standard_error_is": "from these cells' scatter", "chemical_potentials_against_the_elements_eV": {"Al": -1.63, "N": -1.63, "Pd": -0.35, "P": -1.04}, "cells": [{"contact_face": "(110)", "contact_strains_percent": [3.0, -2.8], "area_angstrom2": 50.1, "formula": "Al54N54P12Pd35", "electron_barrier_eV": 3.8, "hole_barrier_eV": 1.81, "interface_energy_J_per_m2": 1.99, "rough_electron_barrier_at_the_opposite_face_eV": 2.74, "k_mesh": [6, 4, 1], "largest_force_eV_per_angstrom": 0.077, "relaxation_settled": true, "thickest_mixed_layer_angstrom": 0.0, "contact_atoms": 47, "contact_atoms_over_3.6_angstrom_from_the_semiconductors": 32, "structure_from_the_learned_potential": {"lattice_angstrom": [[4.659, 2.69, 0.0], [-4.659, 8.069, 0.0], [-1.687, -1.973, 36.675]], "species": ["Pd", "Pd", "Pd", "Pd", "Pd", "P", "Pd", "P", "Pd", "Pd", "Pd", "Pd", "P", "Pd", "Al", "Al", "Al", "Al", "Al", "Al", "N", "N", "N", "N", "N", "N", "Al", "Al", "Al", "Al", "Al", "Al", "N", "N", "N", "N", "N", "N", "Al", "Al", "Al", "Al", "Al", "Al", "N", "N", "N", "N", "N", "N", "Al", "Al", "Al", "Al", "Al", "Al", "N", "N", "N", "N", "N", "N", "Al", "Al", "Al", "Al", "Al", "Al", "N", "N", "N", "N", "N", "N", "Al", "Al", "Al", "Al", "Al", "Al", "N", "N", "N", "N", "N", "N", "Al", "Al", "Al", "Al", "Al", "Al", "N", "N", "N", "N", "N", "N", "Al", "Al", "Al", "Al", "Al", "Al", "N", "N", "N", "N", "N", "N", "Al", "Al", "Al", "Al", "Al", "Al", "N", "N", "N", "N", "N", "N", "P", "Pd", "Pd", "Pd", "Pd", "Pd", "P", "Pd", "P", "Pd", "Pd", "Pd", "Pd", "P", "Pd", "Pd", "P", "Pd", "Pd", "Pd", "Pd", "P", "Pd", "Pd", "P", "Pd", "Pd", "Pd", "Pd", "P", "Pd", "Pd", "P"], "cartesian_positions_angstrom": [[0.136, 8.549, -15.095], [1.412, 6.036, -15.07], [0.028, 3.446, -15.059], [-1.529, 5.786, -14.986], [0.354, 0.586, -14.669], [-2.017, 7.973, -14.474], [2.429, 4.084, -13.406], [0.148, 4.925, -13.153], [-3.206, 6.822, -12.717], [-1.923, 9.407, -12.629], [-0.215, 7.125, -12.6], [-2.036, 4.249, -12.548], [4.365, 2.98, -12.488], [0.219, 2.576, -12.391], [1.533, 8.052, -10.364], [-1.552, 8.06, -10.318], [-0.028, 5.414, -10.302], [-1.515, 2.712, -10.301], [1.558, 2.671, -10.216], [-4.651, 8.06, -10.132], [1.553, 6.255, -9.719], [-1.579, 6.271, -9.698], [0.014, 3.626, -9.67], [-0.001, 8.94, -9.665], [3.09, 3.612, -9.665], [-3.085, 8.956, -9.634], [1.554, 6.276, -7.772], [-1.562, 6.274, -7.765], [0.001, 8.945, -7.746], [0.0, 3.601, -7.739], [3.097, 3.6, -7.739], [-3.091, 8.962, -7.72], [-0.004, 10.754, -7.19], [0.0, 5.392, -7.184], [-3.102, 5.37, -7.18], [-1.553, 2.7, -7.18], [1.549, 2.692, -7.173], [-1.549, 8.057, -7.163], [1.557, 8.066, -5.268], [-1.55, 8.064, -5.259], [3.105, 5.384, -5.266], [0.001, 5.385, -5.268], [-0.002, -0.004, -5.269], [1.552, 2.692, -5.261], [0.002, 8.964, -4.688], [1.551, 0.895, -4.69], [1.553, 6.276, -4.684], [-1.553, 6.273, -4.683], [3.107, 3.588, -4.69], [-0.001, 3.589, -4.689], [0.0, 8.966, -2.781], [1.553, 0.897, -2.781], [1.553, 6.276, -2.781], [-1.553, 6.276, -2.781], [3.106, 3.586, -2.781], [0.0, 3.586, -2.781], [1.553, 8.069, -2.193], [-1.553, 8.069, -2.193], [3.106, 5.38, -2.193], [0.0, 5.38, -2.193], [0.0, 0.0, -2.193], [1.553, 2.69, -2.193], [1.553, 8.069, -0.294], [-1.553, 8.069, -0.294], [3.106, 5.38, -0.294], [0.0, 5.38, -0.294], [0.0, 0.0, -0.294], [1.553, 2.69, -0.294], [0.0, 8.966, 0.294], [1.553, 0.897, 0.294], [1.553, 6.276, 0.294], [-1.553, 6.276, 0.294], [3.106, 3.586, 0.294], [0.0, 3.586, 0.294], [0.0, 8.966, 2.193], [1.553, 0.897, 2.193], [1.553, 6.276, 2.193], [-1.553, 6.276, 2.193], [3.106, 3.586, 2.193], [0.0, 3.586, 2.193], [1.553, 8.069, 2.781], [-1.553, 8.069, 2.781], [3.106, 5.38, 2.781], [0.0, 5.38, 2.781], [0.0, 0.0, 2.781], [1.553, 2.69, 2.781], [1.551, 8.071, 4.684], [-1.556, 8.076, 4.687], [3.109, 5.373, 4.676], [0.004, 5.379, 4.684], [-0.0, 0.001, 4.689], [1.558, 2.686, 4.682], [-0.003, 8.97, 5.273], [1.546, 0.9, 5.287], [1.565, 6.272, 5.265], [-1.552, 6.279, 5.252], [3.103, 3.586, 5.286], [0.003, 3.577, 5.262], [-1.566, 6.285, 7.147], [0.01, 3.572, 7.152], [1.579, 6.278, 7.164], [-0.01, 8.972, 7.185], [3.109, 3.583, 7.195], [1.541, 0.894, 7.204], [0.005, 5.369, 7.686], [1.551, 8.068, 7.724], [-1.56, 8.066, 7.748], [4.645, 2.692, 7.797], [1.546, 2.7, 7.803], [-1.521, 2.688, 7.795], [-0.01, 5.47, 9.532], [-3.104, 5.393, 9.642], [-1.561, 8.056, 9.675], [1.621, 2.665, 9.711], [3.096, 5.338, 9.711], [4.641, 2.686, 9.743], [1.561, 6.27, 10.092], [-1.546, 6.257, 10.133], [-0.006, 8.94, 10.17], [-3.109, 8.958, 10.199], [0.019, 3.646, 10.307], [3.094, 3.594, 10.327], [0.244, 4.234, 11.863], [1.467, 6.142, 12.205], [-1.523, 5.779, 12.251], [0.063, 8.537, 12.269], [-2.794, 8.752, 12.295], [2.443, 3.45, 12.626], [-0.06, 10.608, 12.986], [-0.267, 4.096, 14.044], [-2.616, 4.819, 14.062], [-3.118, 7.014, 14.585], [0.032, 1.397, 14.64], [-0.143, 6.983, 14.622], [-1.461, 9.492, 14.641], [1.674, 3.053, 14.993], [2.16, 5.358, 15.176], [-2.0, 5.175, 16.321], [-1.5, 7.503, 16.413], [0.253, 3.515, 16.812], [1.501, 0.929, 16.944], [3.137, 3.426, 16.925], [0.087, 9.103, 17.002], [2.74, 5.62, 17.472], [0.436, 6.345, 17.558], [-2.003, 7.194, 18.694], [-4.308, 7.897, 18.739], [-1.73, 4.429, 19.202], [-0.186, 2.023, 19.185], [1.478, 4.482, 19.289], [2.827, 1.95, 19.29], [-0.129, 6.022, 19.847], [0.436, 8.365, 19.897], [-3.776, 8.259, 20.99], [1.384, 2.598, 20.992]]}, "structure_relaxed_in_r2scan": {"lattice_angstrom": [[4.659, 2.69, 0.0], [-4.659, 8.069, 0.0], [-1.605, -2.071, 36.666]], "species": ["Pd", "Pd", "Pd", "Pd", "Pd", "P", "Pd", "P", "Pd", "Pd", "Pd", "Pd", "P", "Pd", "Al", "Al", "Al", "Al", "Al", "Al", "N", "N", "N", "N", "N", "N", "Al", "Al", "Al", "Al", "Al", "Al", "N", "N", "N", "N", "N", "N", "Al", "Al", "Al", "Al", "Al", "Al", "N", "N", "N", "N", "N", "N", "Al", "Al", "Al", "Al", "Al", "Al", "N", "N", "N", "N", "N", "N", "Al", "Al", "Al", "Al", "Al", "Al", "N", "N", "N", "N", "N", "N", "Al", "Al", "Al", "Al", "Al", "Al", "N", "N", "N", "N", "N", "N", "Al", "Al", "Al", "Al", "Al", "Al", "N", "N", "N", "N", "N", "N", "Al", "Al", "Al", "Al", "Al", "Al", "N", "N", "N", "N", "N", "N", "Al", "Al", "Al", "Al", "Al", "Al", "N", "N", "N", "N", "N", "N", "P", "Pd", "Pd", "Pd", "Pd", "Pd", "P", "Pd", "P", "Pd", "Pd", "Pd", "Pd", "P", "Pd", "Pd", "P", "Pd", "Pd", "Pd", "Pd", "P", "Pd", "Pd", "P", "Pd", "Pd", "Pd", "Pd", "P", "Pd", "Pd", "P"], "cartesian_positions_angstrom": [[0.041, 8.573, -15.146], [1.23, 5.975, -15.027], [-0.032, 3.454, -15.004], [-1.727, 5.699, -15.025], [0.408, 0.647, -14.607], [-2.033, 7.88, -14.446], [2.428, 4.08, -13.409], [0.173, 4.898, -12.979], [-3.267, 6.76, -12.727], [-1.95, 9.394, -12.698], [-0.291, 7.117, -12.681], [-2.046, 4.21, -12.572], [4.316, 2.959, -12.455], [0.227, 2.56, -12.363], [1.552, 8.06, -10.385], [-1.532, 8.064, -10.343], [-0.004, 5.405, -10.293], [-1.507, 2.719, -10.299], [1.568, 2.672, -10.228], [-4.644, 8.068, -10.133], [1.565, 6.268, -9.702], [-1.56, 6.275, -9.697], [0.024, 3.623, -9.641], [0.011, 8.944, -9.66], [3.097, 3.615, -9.646], [-3.068, 8.954, -9.629], [1.563, 6.281, -7.783], [-1.552, 6.277, -7.783], [0.01, 8.944, -7.761], [0.009, 3.599, -7.743], [3.103, 3.603, -7.744], [-3.08, 8.963, -7.733], [0.004, 10.755, -7.187], [0.008, 5.394, -7.179], [-3.092, 5.376, -7.176], [-1.548, 2.702, -7.168], [1.558, 2.692, -7.162], [-1.539, 8.059, -7.16], [1.561, 8.068, -5.273], [-1.545, 8.064, -5.264], [3.108, 5.385, -5.266], [0.004, 5.387, -5.273], [0.003, -0.002, -5.274], [1.556, 2.691, -5.262], [0.006, 8.966, -4.685], [1.556, 0.895, -4.686], [1.556, 6.278, -4.682], [-1.549, 6.274, -4.68], [3.111, 3.588, -4.686], [0.004, 3.591, -4.685], [0.0, 8.966, -2.781], [1.553, 0.897, -2.781], [1.553, 6.276, -2.781], [-1.553, 6.276, -2.781], [3.106, 3.586, -2.781], [0.0, 3.586, -2.781], [1.553, 8.069, -2.193], [-1.553, 8.069, -2.193], [3.106, 5.38, -2.193], [0.0, 5.38, -2.193], [0.0, 0.0, -2.193], [1.553, 2.69, -2.193], [1.553, 8.069, -0.294], [-1.553, 8.069, -0.294], [3.106, 5.38, -0.294], [0.0, 5.38, -0.294], [0.0, 0.0, -0.294], [1.553, 2.69, -0.294], [0.0, 8.966, 0.294], [1.553, 0.897, 0.294], [1.553, 6.276, 0.294], [-1.553, 6.276, 0.294], [3.106, 3.586, 0.294], [0.0, 3.586, 0.294], [0.0, 8.966, 2.193], [1.553, 0.897, 2.193], [1.553, 6.276, 2.193], [-1.553, 6.276, 2.193], [3.106, 3.586, 2.193], [0.0, 3.586, 2.193], [1.553, 8.069, 2.781], [-1.553, 8.069, 2.781], [3.106, 5.38, 2.781], [0.0, 5.38, 2.781], [0.0, 0.0, 2.781], [1.553, 2.69, 2.781], [1.548, 8.074, 4.685], [-1.558, 8.078, 4.69], [3.107, 5.376, 4.679], [0.002, 5.382, 4.686], [-0.002, 0.004, 4.691], [1.555, 2.688, 4.685], [-0.004, 8.973, 5.268], [1.545, 0.903, 5.281], [1.563, 6.276, 5.26], [-1.555, 6.281, 5.248], [3.101, 3.589, 5.281], [0.0, 3.582, 5.257], [-1.57, 6.289, 7.145], [0.008, 3.579, 7.151], [1.576, 6.283, 7.162], [-0.014, 8.976, 7.183], [3.109, 3.589, 7.195], [1.537, 0.899, 7.2], [0.002, 5.378, 7.679], [1.546, 8.072, 7.719], [-1.565, 8.07, 7.736], [4.643, 2.695, 7.787], [1.545, 2.706, 7.789], [-1.526, 2.696, 7.785], [-0.016, 5.488, 9.53], [-3.111, 5.4, 9.64], [-1.574, 8.061, 9.662], [1.62, 2.675, 9.701], [3.09, 5.35, 9.706], [4.635, 2.692, 9.742], [1.554, 6.279, 10.096], [-1.558, 6.267, 10.127], [-0.019, 8.944, 10.161], [-3.116, 8.969, 10.186], [0.029, 3.668, 10.284], [3.093, 3.604, 10.311], [0.244, 4.249, 11.842], [1.452, 6.167, 12.22], [-1.542, 5.757, 12.256], [-0.014, 8.538, 12.269], [-2.813, 8.748, 12.29], [2.424, 3.454, 12.646], [-0.064, 10.61, 12.983], [-0.214, 4.129, 14.017], [-2.538, 4.777, 14.108], [-3.13, 6.998, 14.546], [0.001, 1.422, 14.627], [-0.079, 7.015, 14.657], [-1.47, 9.509, 14.656], [1.661, 3.064, 14.99], [2.184, 5.369, 15.255], [-1.915, 5.251, 16.336], [-1.536, 7.577, 16.332], [0.237, 3.522, 16.813], [1.396, 0.885, 16.953], [3.064, 3.334, 16.978], [0.105, 9.055, 17.024], [2.798, 5.549, 17.529], [0.561, 6.357, 17.552], [-1.981, 7.166, 18.619], [-4.331, 7.834, 18.782], [-1.742, 4.412, 19.214], [-0.198, 1.979, 19.168], [1.456, 4.435, 19.348], [2.815, 1.855, 19.336], [-0.155, 6.022, 19.756], [0.463, 8.35, 19.926], [-3.688, 8.279, 20.981], [1.388, 2.596, 20.993]]}}, {"contact_face": "(010)", "contact_strains_percent": [3.2, 3.0], "area_angstrom2": 33.4, "formula": "Al36N36P8Pd22", "electron_barrier_eV": 2.74, "hole_barrier_eV": 2.87, "interface_energy_J_per_m2": 1.99, "rough_electron_barrier_at_the_opposite_face_eV": 2.77, "k_mesh": [6, 4, 1], "largest_force_eV_per_angstrom": 0.031, "relaxation_settled": true, "thickest_mixed_layer_angstrom": 0.0, "contact_atoms": 30, "contact_atoms_over_3.6_angstrom_from_the_semiconductors": 18, "structure_from_the_learned_potential": {"lattice_angstrom": [[4.659, 2.69, 0.0], [-3.106, 5.38, 0.0], [2.471, -0.997, 36.487]], "species": ["Pd", "Pd", "P", "P", "Pd", "Pd", "Pd", "Pd", "Al", "Al", "Al", "Al", "N", "N", "N", "N", "Al", "Al", "Al", "Al", "N", "N", "N", "N", "Al", "Al", "Al", "Al", "N", "N", "N", "N", "Al", "Al", "Al", "Al", "N", "N", "N", "N", "Al", "Al", "Al", "Al", "N", "N", "N", "N", "Al", "Al", "Al", "Al", "N", "N", "N", "N", "Al", "Al", "Al", "Al", "N", "N", "N", "N", "Al", "Al", "Al", "Al", "N", "N", "N", "N", "Al", "Al", "Al", "Al", "N", "N", "N", "N", "P", "P", "Pd", "Pd", "Pd", "Pd", "Pd", "Pd", "P", "P", "Pd", "Pd", "Pd", "Pd", "Pd", "Pd", "Pd", "Pd", "P", "P", "Pd", "Pd"], "cartesian_positions_angstrom": [[0.449, 5.916, -14.829], [1.193, 2.756, -14.82], [3.167, 2.866, -13.46], [-0.622, 4.238, -13.46], [1.856, 7.01, -12.61], [-0.413, 2.062, -12.592], [1.492, 4.263, -12.488], [-0.954, 6.402, -12.481], [3.083, 5.343, -10.308], [1.528, 2.705, -10.291], [-3.077, 5.377, -10.258], [0.023, 5.399, -10.25], [-0.032, 3.596, -9.693], [3.112, 3.554, -9.682], [1.56, 0.912, -9.658], [1.571, 6.274, -9.649], [-0.01, 3.587, -7.755], [3.106, 3.579, -7.753], [1.555, 0.903, -7.732], [1.56, 6.275, -7.732], [1.547, 2.696, -7.181], [0.001, 5.378, -7.179], [3.109, 5.371, -7.177], [0.002, 0.001, -7.174], [3.108, 5.377, -5.265], [0.0, 5.378, -5.264], [-0.0, -0.0, -5.262], [1.552, 2.693, -5.266], [1.554, 6.274, -4.69], [1.553, 0.898, -4.69], [3.105, 3.585, -4.687], [-0.0, 3.586, -4.687], [1.553, 6.276, -2.781], [1.553, 0.897, -2.781], [3.106, 3.586, -2.781], [0.0, 3.586, -2.781], [3.106, 5.38, -2.193], [0.0, 5.38, -2.193], [0.0, 0.0, -2.193], [1.553, 2.69, -2.193], [3.106, 5.38, -0.294], [0.0, 5.38, -0.294], [0.0, 0.0, -0.294], [1.553, 2.69, -0.294], [1.553, 6.276, 0.294], [1.553, 0.897, 0.294], [3.106, 3.586, 0.294], [0.0, 3.586, 0.294], [1.553, 6.276, 2.193], [1.553, 0.897, 2.193], [3.106, 3.586, 2.193], [0.0, 3.586, 2.193], [3.106, 5.38, 2.781], [0.0, 5.38, 2.781], [0.0, 0.0, 2.781], [1.553, 2.69, 2.781], [3.102, 5.376, 4.686], [0.003, 5.385, 4.67], [-0.001, -0.001, 4.679], [1.559, 2.69, 4.669], [1.545, 6.279, 5.289], [1.556, 0.9, 5.276], [3.105, 3.578, 5.289], [0.007, 3.59, 5.259], [0.0, 3.588, 7.136], [1.552, 0.898, 7.162], [3.114, 3.576, 7.19], [1.548, 6.287, 7.19], [-1.541, 2.696, 7.707], [-3.075, 5.396, 7.79], [-0.02, 5.36, 7.799], [1.527, 2.688, 7.804], [3.068, 5.355, 9.564], [0.027, 5.371, 9.689], [1.561, 2.726, 9.694], [-3.086, 5.386, 9.712], [1.569, 6.272, 10.068], [3.124, 3.6, 10.076], [-0.086, 3.546, 10.384], [1.643, 0.957, 10.418], [-0.65, 3.195, 12.042], [-0.848, 6.66, 12.062], [1.525, 6.151, 12.202], [3.268, 3.563, 12.207], [0.952, 2.532, 13.512], [-1.08, 4.932, 13.516], [0.572, 7.267, 14.525], [2.78, 4.951, 14.527], [2.176, 3.022, 15.873], [-2.105, 4.135, 15.868], [0.283, 4.376, 15.867], [0.78, 1.074, 15.865], [0.526, 7.077, 17.239], [2.982, 4.909, 17.242], [1.121, 2.721, 18.148], [-1.311, 4.904, 18.149], [1.307, 5.383, 19.441], [4.057, 3.382, 19.441], [2.606, 1.472, 19.492], [-0.968, 2.995, 19.498], [1.07, 2.702, 20.899], [-1.269, 4.952, 20.899]]}, "structure_relaxed_in_r2scan": {"lattice_angstrom": [[4.659, 2.69, 0.0], [-3.106, 5.38, 0.0], [2.437, -0.992, 36.452]], "species": ["Pd", "Pd", "P", "P", "Pd", "Pd", "Pd", "Pd", "Al", "Al", "Al", "Al", "N", "N", "N", "N", "Al", "Al", "Al", "Al", "N", "N", "N", "N", "Al", "Al", "Al", "Al", "N", "N", "N", "N", "Al", "Al", "Al", "Al", "N", "N", "N", "N", "Al", "Al", "Al", "Al", "N", "N", "N", "N", "Al", "Al", "Al", "Al", "N", "N", "N", "N", "Al", "Al", "Al", "Al", "N", "N", "N", "N", "Al", "Al", "Al", "Al", "N", "N", "N", "N", "Al", "Al", "Al", "Al", "N", "N", "N", "N", "P", "P", "Pd", "Pd", "Pd", "Pd", "Pd", "Pd", "P", "P", "Pd", "Pd", "Pd", "Pd", "Pd", "Pd", "Pd", "Pd", "P", "P", "Pd", "Pd"], "cartesian_positions_angstrom": [[0.486, 5.882, -14.825], [1.219, 2.717, -14.809], [3.199, 2.853, -13.443], [-0.597, 4.242, -13.438], [1.888, 7.0, -12.635], [-0.431, 2.065, -12.6], [1.502, 4.241, -12.489], [-0.954, 6.414, -12.503], [3.078, 5.35, -10.329], [1.523, 2.699, -10.303], [-3.082, 5.386, -10.294], [0.027, 5.395, -10.268], [-0.035, 3.593, -9.683], [3.105, 3.557, -9.678], [1.558, 0.906, -9.657], [1.564, 6.282, -9.647], [-0.01, 3.587, -7.772], [3.105, 3.58, -7.773], [1.554, 0.902, -7.752], [1.559, 6.278, -7.752], [1.547, 2.696, -7.176], [0.001, 5.38, -7.172], [3.107, 5.373, -7.171], [0.001, 0.003, -7.168], [3.107, 5.377, -5.272], [-0.0, 5.379, -5.271], [-0.001, 0.001, -5.269], [1.551, 2.693, -5.273], [1.553, 6.275, -4.682], [1.552, 0.898, -4.682], [3.104, 3.585, -4.68], [-0.002, 3.586, -4.68], [1.553, 6.276, -2.781], [1.553, 0.897, -2.781], [3.106, 3.586, -2.781], [0.0, 3.586, -2.781], [3.106, 5.38, -2.193], [0.0, 5.38, -2.193], [0.0, 0.0, -2.193], [1.553, 2.69, -2.193], [3.106, 5.38, -0.294], [0.0, 5.38, -0.294], [0.0, 0.0, -0.294], [1.553, 2.69, -0.294], [1.553, 6.276, 0.294], [1.553, 0.897, 0.294], [3.106, 3.586, 0.294], [0.0, 3.586, 0.294], [1.553, 6.276, 2.193], [1.553, 0.897, 2.193], [3.106, 3.586, 2.193], [0.0, 3.586, 2.193], [3.106, 5.38, 2.781], [0.0, 5.38, 2.781], [0.0, 0.0, 2.781], [1.553, 2.69, 2.781], [3.1, 5.376, 4.692], [0.002, 5.384, 4.674], [-0.003, -0.001, 4.685], [1.558, 2.69, 4.674], [1.544, 6.279, 5.284], [1.555, 0.898, 5.266], [3.103, 3.577, 5.284], [0.005, 3.59, 5.25], [-0.001, 3.587, 7.132], [1.549, 0.897, 7.159], [3.116, 3.575, 7.199], [1.548, 6.288, 7.198], [-1.54, 2.697, 7.69], [-3.074, 5.396, 7.777], [-0.021, 5.36, 7.781], [1.525, 2.686, 7.785], [3.071, 5.359, 9.558], [0.027, 5.374, 9.684], [1.559, 2.728, 9.69], [-3.081, 5.391, 9.717], [1.572, 6.274, 10.04], [3.122, 3.603, 10.042], [-0.086, 3.547, 10.359], [1.657, 0.966, 10.4], [-0.663, 3.2, 12.035], [-0.821, 6.687, 12.06], [1.567, 6.18, 12.18], [3.198, 3.558, 12.185], [0.89, 2.458, 13.498], [-0.993, 4.951, 13.502], [0.598, 7.318, 14.5], [2.717, 4.959, 14.506], [2.174, 3.006, 15.856], [-2.093, 4.125, 15.864], [0.274, 4.351, 15.894], [0.81, 1.062, 15.886], [0.54, 7.101, 17.225], [2.955, 4.891, 17.226], [1.11, 2.704, 18.154], [-1.302, 4.897, 18.156], [1.293, 5.384, 19.437], [4.062, 3.381, 19.454], [2.597, 1.466, 19.461], [-0.97, 2.983, 19.455], [1.073, 2.666, 20.897], [-1.232, 4.906, 20.896]]}}], "notes_on_the_results": {"notes": ["the search could add or remove atoms at the chemical potentials given, as if from a reservoir, and the interface energy includes what that gained; had the two crystals been their only source, with pure elements left over, the same cells would give 2.10 J/m², or less if those elements reacted in turn"]}, "run_times": ["structure search with the learned potential PET-MAD, 2 runs (102 to 155 atoms): 415 to 622 s each on 16 vCPUs (Intel Xeon).", "r²SCAN relaxation in our DFT code, 2 runs (102 to 155 atoms): 121 to 289 s each on 16 vCPUs (AMD EPYC).", "r²SCAN single point in our DFT code (155 atoms): 508 s on 16 vCPUs (AMD EPYC).", "r²SCAN single point in our DFT code (102 atoms): 130 s on 16 vCPUs (Intel Xeon)."]}